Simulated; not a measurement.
{"formula": "CaCuV2O7", "space_group": "P2/c", "property": "orbital make-up of the electronic states", "method": {"name": "r²SCAN+U (U = 3 eV on Cu and 1 eV on V), with Löwdin's projections of the states", "program": "our DFT code", "known_error": "In our tests on eleven compounds of Cr to Ni, VASP's U, which acts on other orbitals than our DFT code's, gave the d states 1 to 9 points more of the valence edge, in one made the lowest empty state another band's, and moved the d states' centre up by up to 0.4 eV and the anion's p down by up to 0.6 in the five where those were compared, while another choice of orbitals often changes a share by 10 to 60% of itself."}, "notes": ["Our DFT code projects the states on free atoms' orbitals, made orthogonal by Löwdin's method, and our own script averages over energy, so counts and shares are approximate.", "A shell's centre is the mean energy of the middle 80% of its filled states, over all its element's atoms, and its marks are the means around their 10% and 90% points. Its count includes its share of the bonds, so a formally empty shell has one too.", "What a shell has below the lowest energy that is counted, as in the 2s bands of N, O and F, is left out, so its count can be short.", "Energies are from the valence-band top, and states are counted down to −12 eV. A shell may have gaps between its marks, so its centre is a mean and needn't be a level. Weight in a distant band can pull a mark far out, and the centre too.", "The U lowers the filled states of the shell that it acts on and raises the empty ones, so these figures depend on its size.", "The shares of the highest filled and the lowest empty state are means over any states that are degenerate with them. Those within 0.3 eV can differ, since a flatter band nearby can outweigh that state.", "The rest of the states lies in shells that aren't named, such as most elements' outer s, or in no orbital, as between the atoms. Most metals' empty p shells aren't projected on, so their neighbours' counts and shares take in part of that weight.", "The empty d shell of Ca is projected on for the shares, and not for the counts.", "The d shell of Ca is wide enough to take in part of the neighbours' states, so its weight in the filled states can be too high.", "The remaining notes are on the crystal's structure and ground state.", "In our tests on ten oxides and oxychlorides of divalent Cu, the gap in r²SCAN with a U missed measured ones by 0.4 eV on average, and was from 1.0 too narrow to 0.4 too wide.", "r²SCAN+U can choose the wrong magnetic order, or give one to a crystal that really has none."], "caution": "The crystal's structure or ground state is in some doubt; see the notes after the results.", "values": {"filled_shells": {"Cu 3d": {"electrons_per_atom": 9.1, "centre_eV": -3.1, "lower_mark_eV": -5.0, "upper_mark_eV": -1.1}, "V 3d": {"electrons_per_atom": 2.9, "centre_eV": -3.17, "lower_mark_eV": -4.5, "upper_mark_eV": -1.6}, "O 2p": {"electrons_per_atom": 4.9, "centre_eV": -2.21, "lower_mark_eV": -4.2, "upper_mark_eV": -0.5}}, "shares_within_0.3_eV_of_the_valence_band_top_percent": {"O 2p": 82, "Cu 3d": 12, "V 3d": 3, "Ca 3d": 1, "the rest": 2}, "shares_within_0.3_eV_of_the_conduction_band_bottom_percent": {"Cu 3d": 56, "V 3d": 20, "O 2p": 18, "the rest": 6}, "shares_of_the_highest_filled_state_percent": {"O 2p": 78, "Cu 3d": 14, "V 3d": 4, "the rest": 3}, "shares_of_the_lowest_empty_state_percent": {"Cu 3d": 53, "V 3d": 25, "O 2p": 16, "Ca 3d": 1, "the rest": 5}}, "structure": {"cell": {"a": 10.068, "b": 8.857, "c": 10.19, "beta": 91.51}, "sites": [["Ca", "2e", 0, 0.0657, 0.25], ["Ca", "4g", 0.3211, 0.4451, 0.9325], ["Cu", "2e", 0, 0.4432, 0.25], ["Cu", "4g", 0.3071, 0.065, 0.91], ["V", "4g", 0.0216, 0.2948, 0.5411], ["V", "4g", 0.3346, 0.204, 0.2116], ["V", "4g", 0.3368, 0.2529, 0.6174], ["O", "2f", 0.5, 0.147, 0.25], ["O", "4g", 0.0045, 0.124, 0.599], ["O", "4g", 0.02, 0.2856, 0.1228], ["O", "4g", 0.079, 0.4184, 0.8774], ["O", "4g", 0.1907, 0.3543, 0.5599], ["O", "4g", 0.2311, 0.0747, 0.283], ["O", "4g", 0.3081, 0.3744, 0.2697], ["O", "4g", 0.308, 0.2164, 0.0449], ["O", "4g", 0.3286, 0.2273, 0.7841], ["O", "4g", 0.3514, 0.091, 0.5347], ["O", "4g", 0.4514, 0.3793, 0.5754]], "relaxed_in": "r²SCAN+U (U = 3 eV on Cu and 1 eV on V)", "starting_structure": "a measured one from the Crystallography Open Database"}, "ground_state": {"method": "r²SCAN+U", "program": "our DFT code", "energy_above_hull_meV_per_atom": 4, "magnetic_order": "antiferromagnetic", "kind_of_order_is_decided_in_this_method": false}, "notes_on_the_results": {"notes": ["The remaining notes are on the crystal's structure and ground state.", "The magnetic order is undecided, since the lowest states are too close to rank with confidence.", "The electrons with a U may settle in several states, and this is the lowest that a search found in this cell."]}, "run_times": {"this_property": ["Our DFT code, r²SCAN+U single point with density of states, 2 runs (66 atoms, 3×3×3 k-mesh, 252-point k-mesh for the density of states, spin-polarised): 29 to 30 min each on 16 vCPUs (AMD EPYC).", "Of these, the runs added for the analysis of the shells (methods run: r²SCAN+U) used 8.1 vCPU-hours.", "Of these, the runs added for the analysis of the band edges (methods run: r²SCAN+U) used 7.7 vCPU-hours.", "A calculation may also rest on runs that weren't added for it."]}}